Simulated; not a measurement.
{"property": "how strain changes a hop's barrier", "host": "zircon-type ZrSiO4", "formula": "ZrSiO4", "defect": "an interstitial N", "symbol": "N_i", "method": "Plane-wave PAW DFT, in a supercell of 180 sites with one k-point away from Γ, Gaussian smearing of 0.01 eV and no symmetry, at 0 K and without vibrations, dispersion or spin–orbit coupling. The starts are the lowest form and the highest saddle of the lowest path for long-range travel that a search with elastic bands had found in r²SCAN, without strain and with an older build. r²SCAN relaxed the atoms to 0.005 eV/Å without strain, and to 0.01 at each strain of the series. The saddle, to twice those forces, came from a minimum-mode search that tested its curvature and order once but not its ends, and was mostly followed by relaxations across that mode and our own Newton steps along it. HSE06 and PBEsol each moved the atoms again, without strain. Each method has its own lattice and elastic constants, and its cutoff's middle is 570 eV in r²SCAN, 510 eV in HSE06 and 510 eV in PBEsol. Each relaxed cell was searched for lower electronic states. A strained one starts from the unstrained structure and magnetic order, so another form may come lower under strain. Dipoles come from the stress less the perfect supercell's, averaged over the defect's own symmetry. Charged formation energies have Kumagai and Oba's correction, with r²SCAN's static permittivity and its slope in the strain. Their dipoles take the band edge's own slope, in place of the program's estimated offset. A barrier is a plain difference of energies.", "known_error": "This kind missed its check against measurements. The main methods missed five measured migration volumes, all small, by 93% of their mean size on average. Only one was in a host with a gap, germanium, where r²SCAN has the right sign but over twice the size. No saddle's anisotropy was checked. A migration volume can depend on the supercell's size, mostly in oxides and Ge. In r²SCAN a larger supercell changed 13 of 77 migration volumes by over 10% and 0.5 Å³, with a median of 19% among those. Ten of them were among the 32 in oxides, and two among the five in Ge.", "definitions": "Strain and stress are positive in tension. The conventional cell's a lies along x and its b in the plane of x and y, and tensors are listed as xx, yy, zz, yz, xz and xy. The elastic dipole is minus the formation energy's slope in the strain, with the atoms' chemical potentials fixed. The relaxation volume is that energy's slope in the pressure, where 1 Å³ is 6.24 meV/GPa. It's the crystal's change of volume at a fixed number of sites. An atom's listed neighbours are only its nearest, and may leave out bonds that are over about a tenth longer. A charged defect's values depend on where its electrons go, and have the Fermi level tied to the valence band's top unless they name the conduction band. Where a strain splits either edge, dipoles and slopes take its mean. The barrier is the saddle's energy over the lowest form's, which needn't lie beside it, and leaves out the defect's formation. The migration dipole is the saddle's less the mean over the lowest form's orientations, and a positive migration volume means that pressure raises the barrier. Under biaxial strain the crystal is a film on the named plane with a free face, and under uniaxial stress a bar along the named direction with free sides, both by linear elasticity. Slopes are for the printed orientation under each equivalent plane or direction. The series takes at each sign the one that lowers the energy most, as if the defect could turn, and does so for the form and the saddle separately, so it gives the easiest copy of this hop, which needn't be enough for long-range travel. The barrier's slopes hold only while a strain splits the lowest form's orientations by less than kT.", "notes": ["This charge needn't be the stable one at a given Fermi level."], "host_crystal": {"space_group": "I4_1/amd", "a_b_c_Å": {"r²SCAN": [6.623, 6.623, 5.988], "HSE06": [6.616, 6.616, 5.966], "PBEsol": [6.616, 6.616, 5.976]}, "volume_per_atom_Å3": {"r²SCAN": 10.94, "HSE06": 10.88, "PBEsol": 10.9}, "bulk_modulus_GPa": {"r²SCAN": 223, "HSE06": 223, "PBEsol": 217}, "elastic_constants_in_r²SCAN_GPa": {"C11": 417, "C12": 66, "C13": 154, "C33": 480, "C44": 110, "C66": 49}, "band_gap_eV": {"r²SCAN": 5.24, "HSE06": 6.49, "PBEsol": 4.7}, "gap_under_pressure_meV_per_GPa": {"r²SCAN": 27.6, "HSE06": 27.5, "PBEsol": 25.8}}, "lowest_form": {"charge": 3, "net_spin_μB": 0, "structure_in_r²SCAN": {"point_group_within_0.1_Å": "1", "in_words": "One N lies between the sites, with 2 O at 1.25 to 1.26 Å. One Si lies between the sites, with 4 O at 1.59 to 1.69 Å. A site of Si, which in the perfect crystal has 4 neighbours at a mean 1.62 Å, is empty, with 1 O at 1.38 Å, 1 O at 1.58 Å and 2 O at 1.75 to 1.78 Å from its middle. The host's other largest moves are O by 0.41 Å, O by 0.40 Å, O by 0.38 Å and O by 0.37 Å.", "nearest_atoms_Å": ["N -0.77 1.20 0.19", "Si 1.05 -1.26 -0.10", "O -1.43 0.23 0.64", "O -0.62 1.27 -1.06", "O 1.06 -0.17 1.06", "O -0.04 -1.24 -1.25", "O 2.65 -1.18 -0.63", "O 0.96 -2.85 0.43"]}, "Bader_charges_and_volumes_in_r²SCAN": "N +0.57 e and 7.0 Å³; Si +3.31 e and 2.8 Å³; the perfect host's O -1.52 e and 13.3 Å³; the perfect host's Si +3.32 e and 2.8 Å³; the perfect host's Zr +2.77 e and 9.6 Å³", "elastic_dipole_eV": {"r²SCAN": [13.2, 13.2, 9.2, 5.4, 6.9, -1.1], "HSE06": [13.1, 13.0, 10.6, 5.4, 7.0, -1.3], "PBEsol": [11.5, 11.2, 10.1, 4.6, 6.2, -1.0]}, "relaxation_volume_Å3": {"r²SCAN": 8.9, "HSE06": 9.0, "PBEsol": 8.2}, "relaxation_volume_with_the_Fermi_level_at_the_conduction_band_Å3": {"r²SCAN": 22.1, "HSE06": 22.3, "PBEsol": 20.6}}, "saddle": {"charge": 3, "net_spin_μB": 0, "structure_in_r²SCAN": {"point_group_within_0.1_Å": "1", "in_words": "One N lies between the sites, with 1 O at 1.21 Å and 1 O at 1.47 Å. The host's other largest moves are Si by 0.77 Å, O by 0.66 Å and O by 0.46 Å.", "nearest_atoms_Å": ["N 0.00 0.00 0.00", "O -0.28 0.75 -0.90", "O 1.46 -0.01 0.18", "O -2.18 -0.05 0.89", "Si -2.45 1.22 0.00"]}, "Bader_charges_and_volumes_in_r²SCAN": "N +0.57 e and 7.0 Å³", "elastic_dipole_eV": {"r²SCAN": [18.7, 11.0, 16.8, -0.5, 0.6, -0.2], "HSE06": [18.1, 11.9, 18.9, -0.2, 0.8, 0.2], "PBEsol": [15.5, 9.4, 17.2, -0.7, 1.1, -0.2]}, "relaxation_volume_Å3": {"r²SCAN": 11.0, "HSE06": 11.3, "PBEsol": 10.0}, "relaxation_volume_with_the_Fermi_level_at_the_conduction_band_Å3": {"r²SCAN": 24.2, "HSE06": 24.5, "PBEsol": 22.4}}, "hop": {"largest_moves_between_its_ends": "Si by (1.1, -1.4, 0.1) Å, N by (0.9, -0.7, 0.2) Å and Si by (0.0, 0.8, 0.6) Å", "barrier_eV": {"r²SCAN": 2.48, "HSE06": 2.66, "PBEsol": 2.36}, "migration_dipole_eV": {"r²SCAN": [5.4, -2.3, 7.6, -0.5, 0.6, -0.2], "HSE06": [4.9, -1.3, 8.3, -0.2, 0.8, 0.2], "PBEsol": [4.1, -2.0, 7.0, -0.7, 1.1, -0.2]}, "migration_volume_Å3": {"r²SCAN": 2.0, "HSE06": 2.2, "PBEsol": 1.7}, "slopes_of_the_barrier": {"meV_per_%_of_biaxial_strain": {"(0 0 1)": {"r²SCAN": 18, "HSE06": 16, "PBEsol": 24}}, "meV_per_%_of_strain_under_uniaxial_stress": {"[1 0 0]": {"r²SCAN": -32, "HSE06": -25, "PBEsol": -21}, "[0 1 0]": {"r²SCAN": 48, "HSE06": 40, "PBEsol": 43}}}, "classical_rates_with_an_assumed_prefactor_of_1e13_per_s": {"at_400_°C": {"log10_of_hops_per_s": {"r²SCAN": -5.6, "HSE06": -6.9, "PBEsol": -4.6}, "factor_at_1_GPa_of_pressure": {"r²SCAN": 0.8, "HSE06": 0.79, "PBEsol": 0.83}, "range_of_the_methods_in_decades": 2.3}}}, "agreement_of_the_methods": "Each of the defect's volumes and slopes has 3 methods. Of the 8 that aren't close to zero, they agree on every sign, and their range is a median 15% of the largest size.", "series_in_r²SCAN": {"hydrostatic_pressure": {"volume_change_%": [-1.5, 0.0, 1.5], "pressure_GPa": [3.48, 0.0, -3.21], "lowest_form": {"mean_distance_from_N_to_its_2_nearest_O_Å": [1.256, 1.258, 1.259]}, "saddle": {"mean_distance_from_N_to_its_1_nearest_O_Å": [1.209, 1.206, 1.204]}, "barrier_eV": [2.527, 2.485, 2.442]}, "biaxial_strain_on_(0 0 1)": {"strain_%": [-2.0, -1.0, 0.0, 1.0, 2.0], "stress_GPa": [-8.51, -4.05, 0.0, 3.64, 6.89], "volume_change_per_unit_strain": 1.36, "lowest_form": {"mean_distance_from_N_to_its_2_nearest_O_Å": [1.256, 1.257, 1.258, 1.258, 1.258]}, "saddle": {"mean_distance_from_N_to_its_1_nearest_O_Å": [1.217, 1.212, 1.206, 1.203, 1.199]}, "barrier_eV": [2.45, 2.468, 2.485, 2.504, 2.526]}, "uniaxial_stress_along_[1 0 0]_unless_another_is_named": {"strain_%": [-1.0, 0.0, 1.0], "stress_GPa": [-3.81, 0.0, 3.53], "volume_change_per_unit_strain": 0.65, "lowest_form": {"mean_distance_from_N_to_its_2_nearest_O_Å": [1.257, 1.258, 1.258]}, "saddle": {"direction": ["[0 1 0]", null, "[1 0 0]"], "mean_distance_from_N_to_its_1_nearest_O_Å": [1.207, 1.206, 1.203]}, "barrier_eV": [2.44, 2.485, 2.456]}}, "run_times": ["r²SCAN relaxation and search for lower states of the perfect supercell, in the DFT code (180 atoms): 416 s on 8 vCPUs (AMD EPYC).", "r²SCAN relaxation and search for lower states, in the DFT code (181 atoms): 592 s on 8 vCPUs (AMD EPYC 9755).", "r²SCAN relaxations and searches for lower states under strain of the perfect supercell, in the DFT code, 4 runs (180 atoms): 612 to 976 s each on 8 vCPUs (AMD EPYC).", "r²SCAN relaxations and searches for lower states under strain, in the DFT code (181 atoms): 4,839 s on 8 vCPUs (AMD EPYC 9755).", "r²SCAN saddle search and search for lower states, in the DFT code (181 atoms): 1,453 s on 8 vCPUs (AMD EPYC 9755).", "r²SCAN saddle searches and searches for lower states under strain, in the DFT code (181 atoms): 6,207 s on 8 vCPUs (AMD EPYC 9755).", "HSE06 relaxation and search for lower states of the perfect supercell, in the DFT code (180 atoms): 40 s on one H100.", "HSE06 relaxation and search for lower states, in the DFT code (181 atoms): 41 s on one H100.", "HSE06 saddle search and search for lower states, in the DFT code (181 atoms): 45 s on one H100.", "PBEsol relaxation and search for lower states of the perfect supercell, in the DFT code (180 atoms): 130 s on 8 vCPUs (AMD EPYC).", "PBEsol relaxation and search for lower states, in the DFT code (181 atoms): 128 s on 8 vCPUs (AMD EPYC 9755).", "PBEsol saddle search and search for lower states, in the DFT code (181 atoms): 294 s on 8 vCPUs (AMD EPYC 9755)."]}